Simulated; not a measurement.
{"formula": "SrYAuTe3", "space_group": "P2_1/m", "property": "band gap under pressure", "method": {"name": "r²SCAN+rVV10, from cells of slightly less and more volume with the shape and atoms relaxed, at 0 K", "program": "dft", "known_error": "In our tests of r²SCAN on nine mostly stiff crystals without moments, the gap's dE/d ln V was on average 1.0 eV from the measured one and its dE/dP 7 meV per GPa, though a soft crystal's error per GPa can be many times that."}, "notes": ["The slopes leave out spin–orbit coupling, which can change them.", "The remaining notes are on the crystal's structure and ground state.", "Without spin–orbit coupling, a narrow gap in r²SCAN+rVV10 of a compound of Sb, Te, Hg or Tl can be too wide as well as too narrow.", "With spin–orbit coupling a gap in r²SCAN+rVV10 is usually too narrow, so it needn't be nearer the real one than the gap without."], "structure": {"cell": {"a": 8.578, "b": 4.353, "c": 10.217, "beta": 104.07}, "sites": [["Sr", "2e", 0.2099, 0.25, 0.2756], ["Y", "2e", 0.6832, 0.25, 0.1679], ["Au", "2e", 0.0859, 0.25, 0.5896], ["Te", "2e", 0.076, 0.25, 0.8595], ["Te", "2e", 0.5748, 0.25, 0.8529], ["Te", "2e", 0.7264, 0.25, 0.4704]], "relaxed_in": "r²SCAN+rVV10", "starting_structure": "a calculated one from the Alexandria database"}, "values": {"gap_slope_with_pressure_meV_per_GPa": -45.4, "gap_slope_with_log_volume_eV": 1.76, "least_direct_gap_slope_with_log_volume_eV": 1.13, "hydrostatic_bulk_modulus_GPa": 38.7}, "ground_state": {"method": "r²SCAN+rVV10", "program": "dft", "energy_above_hull_meV_per_atom": 13, "band_gap_eV": 0.56, "band_gap_with_spin_orbit_eV": 0.46, "magnetic_order": "none"}, "notes_on_the_results": {"notes": ["With 2% less and more volume (steps of 0.02 in ln V), and the shape and atoms relaxed, the pressure changes by +0.81 and −0.74 GPa, which is a bulk modulus of 38.7 GPa. Each 1% of volume changes a by 0.63%, b by 0.24% and c by 0.11%, and the angles too.", "The r²SCAN+rVV10 gap changes by −36 meV when squeezed and by +34 meV when stretched, so dE/d ln V is 1.76 eV and dE/dP is −45.4 meV per GPa.", "The least direct gap changes by −26 meV when squeezed and by +19 meV when stretched, so its dE/d ln V is 1.13 eV and its dE/dP is −29.1 meV per GPa."]}, "run_times": {"this_property": ["r²SCAN+rVV10 relaxation in a fixed cell, 9 runs (12 atoms, 100 k-points): from 14 s (3 steps) to 30 s (6 steps) on 16 vCPUs (AMD EPYC), summing to 3.1 min.", "r²SCAN+rVV10 single point with band energies, 3 runs (12 atoms, 60 k-points): from 10 s (bands at 35 k-points) to 11 s (bands at 46 k-points) on 16 vCPUs (AMD EPYC), summing to 31 s.", "Together these used 58 vCPU-minutes."]}}